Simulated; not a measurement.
{"formula": "Ca3Cu2Ge2", "space_group": "Pbcm", "property": "Bader charges", "method": {"name": "r²SCAN, with Bader's analysis of the density", "program": "our DFT code", "known_error": "In our tests on over 100 crystals, our DFT code's and VASP's mean charges of an element differed by 0.01 e in the median, and by about 0.3 e at most, in perchlorates, where our DFT code's match a calculation with all the electrons."}, "notes": ["Sites are numbered by element in the order of the structure's list, and are given only where an element's atoms differ by 0.05 e or more.", "A Bader charge is not an oxidation state: in a salt it's usually smaller, and in an alloy it also counts how the atoms share the space.", "Our own script averages the atoms' charges, and gives any maximum of the density on a bond between two like atoms of a non-metal or metalloid to those atoms.", "Electrons between the atoms, as in an electride, count as an atom's unless the density has a maximum there."], "caution": "The crystal's structure or ground state is in some doubt; see the notes after the results.", "structure": {"cell": {"a": 5.556, "b": 8.125, "c": 13.185}, "sites": [["Ca", "4d", 0.1552, 0.2426, 0.25], ["Ca", "8e", 0.3731, 0.6183, 0.6057], ["Cu", "8e", 0.1105, 0.5292, 0.0857], ["Ge", "4c", 0.1428, 0.25, 0], ["Ge", "4d", 0.3246, 0.5907, 0.25]], "relaxed_in": "r²SCAN", "starting_structure": "a calculated one from the Alexandria database"}, "values": {"mean_charges_e": {"Ca": 1.33, "Cu": -0.51, "Ge": -1.49}, "charges_of_unlike_sites_e": {"Ge1": -1.25, "Ge2": -1.73}, "mean_basin_volumes_Å3": {"Ca": 14.8, "Cu": 20.0, "Ge": 32.2}}, "ground_state": {"method": "r²SCAN", "program": "our DFT code", "energy_above_hull_meV_per_atom": 25, "magnetic_order": "none"}, "notes_on_the_results": {"notes": ["The remaining notes are on the crystal's structure and ground state.", "The ground state's bands, in r²SCAN, touch or overlap only slightly, and that functional can close a real gap."]}, "run_times": {"this_property": ["Our DFT code, r²SCAN single point with Bader charges (28 atoms, 150 k-points): 38 s on 16 vCPUs (Intel Xeon)."]}}